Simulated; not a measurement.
{"fragment": "C2H2", "formula": "C2H2", "covered_by": "CH3C*, 4 in the cell, or 4.0 a nm²", "face": "Rh(111)", "about": "Part of a network of reactions for the thermal atomic layer deposition of Rh on itself. The slab was cut from the crystal at rev-vdW-DF2's lattice (a = 3.811 Å), and is 6.6 Å thick, with its lowest 50% of atoms held. In rev-vdW-DF2's tests of this slab with Cl, CO and an adatom, a finer k-mesh than the energies' moved an energy of adsorption by up to 0.01 eV (0.6%), a wider cell (where the site was the same) by 0.04 eV (2.1%), and more held layers by 0.06 eV (3.0%), where the percentages are of those energies' mean size. The clean slab has no moment in rev-vdW-DF2, but r²SCAN+rVV10 has a magnetic state that is 3 meV an atom lower, which isn't used.", "method": "Plane-wave PAW DFT in our DFT code. rev-vdW-DF2 made the structures and vibrations, from starts that learned potentials proposed, and r²SCAN+rVV10, optB88-vdW and RPBE are single points on those structures. optB88-vdW is close kin to rev-vdW-DF2, so their agreement shows little. RPBE has no dispersion, so it binds large fragments too weakly, to the slab and to each other. A star marks what is adsorbed. Energies are electronic, with no zero-point energy unless they say so. PET-MAD ran with D3 dispersion. The slab is Rh64, with its lowest 32 atoms held, in a cell of 1.01 nm² by 22.5 Å, with a dipole correction. Its k-mesh is 2×2 shifted for structures and 3×3 shifted for energies, which are extrapolated from a Gaussian smearing of 0.2 eV. Each energy had a search for lower electronic states. rev-vdW-DF2's also tested for a magnet, and the other methods have spin only where it found one. In a bond or a structure the slab's atoms are marked (s) and the layer's (l), and z is from the slab's highest atom under the layer alone. Atoms count as bonded within 1.22 times the sum of their covalent radii plus 0.1 Å, and hollows of different stacking aren't told apart. Wavenumbers are with the slab held still, so by the reduced mass the stretch of a bond to one of its atoms is too low, by up to about half where that atom is much the lighter. The layer is held still too, so the stretch of a heavy atom's bond to one of its light atoms can be several times too low. The layer's copies are spectators, and whatever the equation names is added to them. Every structure has that same count, which stay whole on the slab but are arranged anew, and its energy is taken against the layer alone, as its own search arranged it, which needn't be the lowest way. What is added can squeeze the spectators into the rest of a small cell, which can cost more than on a wide face at this coverage. Only a metal atom that is added, bare or in a complex, may bond to spectators, and not if one of its ligands is their like. Any other bond to one counts as another species, and so as another step. Whether such a layer would form, or last at a process's temperature, isn't tested here.", "the_layer_alone_in_rev-vdW-DF2": {"copies_by_their_bonds": {"C to 3 Rh": 4}}, "known_errors": ["Against 9 binding energies of H, O and small molecules on Ru, Rh and Ir, derived from measurements, the mean absolute error was 0.33 eV (29% of the mean size) in rev-vdW-DF2, 0.49 (43%) in r²SCAN+rVV10, 0.33 (29%) in optB88-vdW and 0.29 (25%) in RPBE. In rev-vdW-DF2, all of them were too strong. RPBE's error is mostly that of NH₃ and two alkanes, which it binds too weakly or not at all. In rev-vdW-DF2, 7 differences between them of over 0.2 eV (0.61 on average) were 25% off, and 100% had the right sign. So rev-vdW-DF2 missed our pass mark (0.2 eV and 25%, with differences under 50% off and 85% right in sign). Trends between faces are barely tested. No measured case had a halogen, a precursor or a large ligand, or was on Mo or a compound.", "That check is of clean faces. Among spectators only two values were checked, water's binding among O on Ru and CO's barrier to burning among O on Rh (with 0.44 of a layer, against the measured 0.5), and the mean absolute error was 0.18 eV (20% of the mean size) in rev-vdW-DF2, 0.33 (37%) in r²SCAN+rVV10, 0.18 (21%) in optB88-vdW and 0.27 (30%) in RPBE. These are too few for a pass.", "A lower arrangement may exist. A fragment that is no step's reactant has seldom had such a start.", "Of 161 random states and tops on covered faces, a search twice as long from another seed found one lower by over 0.1 eV for 29 (18%), by 1.12 eV at most, and only a higher one for 25. It found one for 1 of the 2 that had none.", "In 14 random cases with no spin in the narrower cells, VASP's r²SCAN+rVV10 gave the saddles' heights over their two ends within 0.008 eV of this program's on average (1.0% of their mean size), and 0.04 eV at worst."], "search": "The learned potential PET-MAD relaxed 56 starts, and then 32 changes to the lowest. Some were set aside, as it broke up (1 start). Another learned potential relaxed the lowest again. DFT relaxed 5 of the proposed structures.", "reaction": "C2H2(g) → C2H2*", "its_energy_eV": {"covered": {"rev-vdW-DF2": -2.71, "r²SCAN+rVV10": -2.99, "optB88-vdW": -2.58, "RPBE": -1.79, "range": "1.20 eV, 48% of their mean size (0.41 eV without RPBE)", "signs": "agree"}, "clean": {"rev-vdW-DF2": -2.86, "r²SCAN+rVV10": -3.15, "optB88-vdW": -2.71, "RPBE": -2.1}}, "rise_from_the_clean_face_eV": {"rev-vdW-DF2": 0.14, "r²SCAN+rVV10": 0.16, "optB88-vdW": 0.13, "RPBE": 0.3, "range": "0.17 eV, 93% of their mean size (0.03 eV without RPBE)", "signs": "agree"}, "in_rev-vdW-DF2": {"bonded": "C to 2 Rh (×2)", "bonded_on_the_clean_face": "C to 2 Rh (×2)", "bonds_to_the_slab_Å": {"C1–Rh(s)": [2.0, 2.17], "C3–Rh(s)": [2.03, 2.11]}, "own_bonds_Å": {"C1–H2": 1.1, "C1–C3": 1.39, "C3–H4": 1.1}, "bader_charge_e": -0.35, "bader_charges_e": {"C1": -0.23, "H2": 0.05, "C3": -0.21, "H4": 0.04}, "work_function_eV": {"the_layer_alone": 4.1, "with_it": 3.93}, "wavenumbers_cm-1": "207 275 338 508 568 706 815 930 1090 1240 2985 3008", "to_the_nearest_spectators_Å": ["H2–H(l) 2.82", "C3–C(l) 2.94", "H4–H(l) 3.11"], "structure_Å": "C1 0.00 0.00 1.58; H2 -0.68 0.31 2.38; C3 1.39 0.03 1.64; H4 1.99 0.35 2.50; Rh(s) 0.84 1.23 0.00; Rh(s) -0.54 -1.10 -0.01; Rh(s) 2.19 -1.07 0.13; H(l) -3.43 0.39 3.00; C(l) 3.56 -1.93 1.34; H(l) 0.99 3.24 3.04"}, "run_times": ["a search for a fragment's layers with the learned potential PET-MAD (124 atoms): 2,012 s on 16 vCPUs (AMD EPYC).", "anneals by molecular dynamics, and relaxations with a learned potential, and not DFT (84 atoms): 97 s on one shared H100.", "relaxations with a learned potential, and not DFT, 2 runs (84 to 88 atoms): 1 to 2 s each on one shared H100.", "rev-vdW-DF2 relaxation of a slab in our DFT code, 10 runs (84 to 88 atoms): 39 to 125 s each on 16 vCPUs (AMD EPYC, Intel Xeon).", "rev-vdW-DF2 single point on a slab in our DFT code, with a search for lower electronic states, 3 runs (84 to 88 atoms): 71 to 295 s each on 16 vCPUs (AMD EPYC, Intel Xeon).", "a search for a fragment's poses with the learned potential PET-MAD (68 atoms): 91 s on 16 vCPUs (AMD EPYC).", "a search for a fragment's poses among spectators with the learned potential PET-MAD (88 atoms): 198 s on 16 vCPUs (Intel Xeon).", "r²SCAN+rVV10 single point on a slab in our DFT code, with a search for lower electronic states, 2 runs (84 to 88 atoms): 99 to 171 s each on 16 vCPUs (AMD EPYC, Intel Xeon).", "optB88-vdW single point on a slab in our DFT code, with a search for lower electronic states, 2 runs (84 to 88 atoms): 45 to 222 s each on 16 vCPUs (AMD EPYC, Intel Xeon).", "RPBE single point on a slab in our DFT code, with a search for lower electronic states, 2 runs (84 to 88 atoms): 30 to 34 s each on 16 vCPUs (AMD EPYC).", "rev-vdW-DF2 force constants of an adsorbate by finite differences in our DFT code (88 atoms): 1,022 s on 16 vCPUs (Intel Xeon)."]}